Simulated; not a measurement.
{"formula": "Li3Pb", "space_group": "Fm-3m", "property": "phonon-limited electrical resistivity", "method": {"name": "Harmonic phonons and their coupling to the electrons by linear response in PBEsol, with spin–orbit coupling, and then the Boltzmann equation, whose result our own script scales to the converged plasma energy", "program": "dft", "known_error": "In our tests on 16 heavy metals it gave 0.6 to 1.3 times the measured resistivities, and typically 0.85 times."}, "notes": ["The mesh of phonons stands for a supercell 14 Å wide. The electrons' smearing of 0.4 eV, with which the phonons were calculated, can hide a weak charge-density wave. For the sums over the Fermi surface, the phonons and their coupling were interpolated onto a much denser mesh.", "The wire is a square one along an edge of the cubic cell, whose walls scatter every electron diffusely. Wires in other directions may differ: in our two tests on cubic metals, they gave up to 7% more in NiAl, and about twice as much in ReO₃.", "In our tests on 19 superconductors, which were without spin–orbit coupling, λ in PBEsol missed the value inferred from experiment by a factor of 1.4 on average.", "It's in PBEsol since we don't run r²SCAN's linear response with spin–orbit coupling."], "caution": "Some of these results are doubtful; see the notes after them.", "structure": {"cell": {"a": 6.665}, "sites": [["Li", "4a", 0, 0, 0], ["Li", "8c", 0.25, 0.25, 0.25], ["Pb", "4b", 0.5, 0.5, 0.5]], "relaxed_in": "r²SCAN", "starting_structure": "a measured one from the Crystallography Open Database"}, "values": {"resistivity_300K_microohm_cm": 22, "resistivity_rise_300K_percent_per_K": 0.37, "resistivity_77K_microohm_cm": 3.6, "resistivity_of_8nm_wire_along_best_of_three_axes_300K_microohm_cm": 36, "current_weighted_mean_free_path_300K_nm": 7.3, "drude_lifetime_300K_fs": 9.6, "electronic_thermal_conductivity_by_wiedemann_franz_300K_W_per_m_K": 33, "plasma_energy_eV": 4.8, "root_mean_square_fermi_speed_1e6_m_per_s": 0.71, "states_of_both_spins_at_fermi_level_per_eV_per_atom": 0.32, "electron_phonon_coupling_lambda": 0.47, "transport_electron_phonon_coupling": 0.47, "phonon_energy_below_which_half_of_the_transport_coupling_lies_meV": 7.8, "phonon_energy_below_which_half_of_the_resistivity_at_77K_lies_meV": 6.2}, "ground_state": {"method": "r²SCAN", "program": "dft", "energy_above_hull_meV_per_atom": 1, "magnetic_order": "none"}, "notes_on_the_results": {"notes": ["The values aren't for the structure given, but for the one to which it relaxes again in PBEsol without spin–orbit coupling, where its volume is 2.2% smaller.", "In μΩ cm, the resistivity is 1207 times the transport coupling, λ_tr, over the square of the plasma energy in eV, times 0.94 for how fully 300 K excites the phonons, and times 0.97 for the rest: the current favours the states that scatter least, and the bands change within kT of the Fermi level. The rise with temperature and the value at 77 K are by Ziman's formula, which at 77 K lay 10 to 80% above the full Boltzmann equation in our tests.", "The mean free path isn't scaled to the converged plasma energy, and its convergence with the mesh for the Fermi surface wasn't checked. With an eighth of the points on the mesh for the Fermi surface, the resistivity comes out within 1%, and the wire's differs by under 1%. The full mesh's density of states is within 3% of the converged one. The phonons' own mesh wasn't refined. The phonons were calculated directly at none of the wavevectors that would double the primitive cell, so an instability there could be missed."]}, "run_times": {"this_property": ["PBEsol single point (4 atoms, 5×5×5 k-mesh): 2 s on 4 vCPUs (AMD EPYC).", "PBEsol relaxation, 2 runs (4 atoms): 4 s (8×8×8 k-mesh, 5 steps) and 7 s (14×14×14 k-mesh, 4 steps) on 4 vCPUs (AMD EPYC).", "PBEsol+SOC DFPT electron–phonon coupling with its ground state, Boltzmann resistivity and Eliashberg equations (4 atoms, 9×9×9 k-mesh, 3×3×3 q-mesh, 26×26×26 fine k- and q-mesh): 7.1 min on 60 vCPUs (Intel Xeon).", "Together these used 7.1 vCPU-hours."]}}